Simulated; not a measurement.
{"formula": "MgPd7As2Te2", "space_group": "I4/mmm", "property": "optical response and colour of a metal", "method": {"name": "r²SCAN", "program": "dft", "known_error": "In our tests on 21 metals, its reflectance near 633 nm missed the measured one by 4 percentage points in the median, but by 19 to 28 in copper, TiN and AuAl₂, and in an earlier test by 38 in VN."}, "notes": ["The spectrum is that of independent particles, without local fields or spin–orbit coupling. The free electrons' damping isn't calculated, but taken as 0.1 eV. The transitions between bands are smeared by 0.1 eV, and their lifetimes, which would smooth peaks and dips, are left out.", "A reflectance is a flat surface's at normal incidence, and the colour is that of its mirror reflection in daylight. They and ε are means over polarisations. The film is free-standing and has that mean ε, and the sunlight is AM1.5G. The sphere is far smaller than the wavelength, and a value for a range is a mean over photon energy.", "The lowest plasmon is taken as the first energy at which ε₁ rises through zero with an ε₂ under 2, or under 5 if that zero is sharp. The strongest peak of energy loss can lie far higher. Over 8 eV ε₁ often grazes zero, so the plasmon can be many eV wide, and another zero could have counted. Its energy hasn't been tested against measurement."], "structure": {"cell": {"a": 3.946, "c": 29.353}, "sites": [["Mg", "2a", 0, 0, 0], ["Pd", "2b", 0, 0, 0.5], ["Pd", "4e", 0, 0, 0.2997], ["Pd", "8g", 0, 0.5, 0.0685], ["As", "4e", 0, 0, 0.3828], ["Te", "4e", 0, 0, 0.2076]], "relaxed_in": "r²SCAN", "starting_structure": "a calculated one from the Alexandria database"}, "values": {"unscreened_plasma_energy_of_free_electrons_eV": 4.27, "least_unscreened_plasma_energy_over_polarisations_eV": 2.92, "polarisation_of_plasmon_and_onset": "across c", "lowest_plasmon_eV": 15.25, "interband_onset_eV": null, "reflectance_percent": {"450 nm": 61, "550 nm": 67, "633 nm": 68, "650 nm": 68}, "permittivity_at_633_nm": {"ε1": -13, "ε2": 22}, "interband_ε2": {"0.5 eV": 81, "0.75 eV": 43, "1 eV": 44, "1.25 eV": 40, "1.5 eV": 28, "2 eV": 21, "3 eV": 8.7, "5 eV": 4.0}, "plasmonic_quality_−ε1/ε2_at_633_nm": 0.57, "colour_CIELAB": {"L*": 86, "a*": -1, "b*": 5, "C*": 5}, "sunlight_absorbed_by_an_opaque_piece_percent": 32, "daylight_through_a_10_nm_film_percent": 24, "width_of_hyperbolic_range_eV": 0.0, "absorption_of_a_small_sphere_in_water_um2_per_um3": {"400 to 700 nm": 18, "700 to 1350 nm": 3.7}, "mean_interband_ε2_from_800_to_2500_nm": 44}, "ground_state": {"method": "r²SCAN", "program": "dft", "energy_above_hull_meV_per_atom": 74, "magnetic_order": "none"}, "notes_on_the_results": {"notes": ["The free electrons' plasma energy is 4.27 eV (4.8 across c and 2.9 along c). The plasmon is given for light polarised across c, where the crystal conducts best. That polarisation's ε₁ first rises through zero at 6.67 eV, but with an ε₂ of 2.5 that is too damped to count as a plasmon. With such a loss a zero counts only if its width is under a fifth of its energy, and this one's width is 3.65 eV. The lowest zero that is sharp, or has little loss, is the plasmon at 15.25 eV.", "For light polarised across c, the ε₂ of the transitions between bands is already over 1 at 0.3 eV, the lowest energy that is looked at, so no onset is given. A clear window, in which it stays under 1 just above the plasmon, is looked for only where the plasmon lies under 5 eV.", "At 633 nm, depending on the polarisation, it reflects 71% across c and 62% along c, a contrast of 9 points.", "The absorption of a small sphere of it in water has no strong, clear peak between 0.5 and 5 eV, but rises to 98 μm² per μm³ by 5 eV. The sphere's plasmon needs ε₁ near −3.5 and a small ε₂.", "From 6.68 eV to 8 eV, the highest that is looked at, ε₁ is negative for one polarisation and positive for another, and that is the widest of several such stretches. But to count as hyperbolic it has to be larger in size than ε₂ in both, and no such range is 0.05 eV wide. Within that stretch it comes nearest at 7.16 eV, where ε is 0.95 + 2.5i across c and −1.5 + 4.0i along c."]}, "run_times": {"this_property": ["r²SCAN single point with independent-particle optics (12 atoms, 256 k-points, 128-point k-mesh for the optics, 204 bands, k·p interpolation between the k-points): 1.9 min on 4 vCPUs (AMD EPYC)."]}}